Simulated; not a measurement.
{"formula": "HfIrPt", "space_group": "Cmcm", "property": "Bader charges", "method": {"name": "r²SCAN, with Bader's analysis of the density", "program": "our DFT code", "known_error": "In our tests on over 100 crystals, our DFT code's and VASP's mean charges of an element differed by 0.01 e in the median, and by about 0.3 e at most, in perchlorates, where our DFT code's match a calculation with all the electrons."}, "notes": ["A Bader charge is not an oxidation state: in a salt it's usually smaller, and in an alloy it also counts how the atoms share the space.", "Our own script averages the atoms' charges, and gives any maximum of the density on a bond between two like atoms of a non-metal or metalloid to those atoms.", "Electrons between the atoms, as in an electride, count as an atom's unless the density has a maximum there.", "The values leave out spin–orbit coupling."], "structure": {"cell": {"a": 4.387, "b": 8.403, "c": 5.47}, "sites": [["Hf", "4c", 0, 0.3039, 0.25], ["Ir", "4a", 0, 0, 0], ["Pt", "4c", 0, 0.6175, 0.25]], "relaxed_in": "r²SCAN", "starting_structure": "a calculated one from the Alexandria database"}, "values": {"mean_charges_e": {"Hf": 1.95, "Ir": -0.75, "Pt": -1.21}, "mean_basin_volumes_Å3": {"Hf": 11.9, "Ir": 18.9, "Pt": 19.6}}, "ground_state": {"method": "r²SCAN", "program": "our DFT code", "energy_above_hull_meV_per_atom": 98, "magnetic_order": "none"}, "run_times": {"this_property": ["Our DFT code, r²SCAN single point with Bader charges (6 atoms, 1,089 k-points): 43 s on 4 vCPUs (Intel Xeon)."]}}